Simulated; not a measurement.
{"formula": "PbGaIO6", "space_group": "P312", "property": "effective masses", "method": {"name": "r²SCAN without spin–orbit coupling or phonons, as the bare bands' conductivity masses, averaged over each edge's carriers at 300 K", "program": "The DFT code and BoltzTraP2 26.3.1", "known_error": "In our tests against HSE06 with spin–orbit coupling, r²SCAN's mean masses were 8% off for the electrons of 12 semiconductors and 13% off for the holes of nine, which were mostly too light."}, "notes": ["A carrier's mass is the harmonic mean over directions.", "The distance to the next band is the least at one k-point, among the states within 0.1 eV of the edge.", "Spin–orbit coupling on its heavy atoms can change the masses markedly.", "Coordinates of k are in the reciprocal axes of the conventional cell.", "The remaining notes are on the crystal's structure and ground state.", "The gap in r²SCAN is typically 20 to 30% too narrow, by our tests."], "values": {"electron_mass_mₑ": 0.55, "electron_masses_by_direction_mₑ": {"in the ab plane": 0.57, "along c": 0.52}, "electron_density_of_states_mass_mₑ": 0.53, "effective_density_of_conduction_states_at_300_K_per_cm3": 9.6e+18, "conduction_bottom_at": "A", "distance_to_the_next_conduction_band_eV": 2.83, "hole_mass_mₑ": 0.7, "hole_masses_by_direction_mₑ": {"in the ab plane": 0.92, "along c": 0.48}, "hole_density_of_states_mass_mₑ": 1.1, "effective_density_of_valence_states_at_300_K_per_cm3": 3e+19, "valence_top_at": "near k = (0.67, −0.33, 0.17)", "distance_to_the_next_valence_band_eV": 1.13}, "structure": {"cell": {"a": 5.153, "c": 5.437}, "sites": [["Pb", "1a", 0, 0, 0], ["Ga", "1d", "1/3", "2/3", 0.5], ["I", "1f", "2/3", "1/3", 0.5], ["O", "6l", 0.3861, 0.0137, 0.6976]], "relaxed_in": "r²SCAN", "starting_structure": "a calculated one from the Alexandria database"}, "ground_state": {"method": "r²SCAN", "program": "dft", "energy_above_hull_meV_per_atom": 0, "magnetic_order": "none"}, "run_times": {"this_property": ["r²SCAN single point with band energies, 4 runs (9 atoms, 81 k-points): from 7 s (bands at 1 k-point) to 37 s (bands at 191 k-points) on 4 vCPUs (Intel Xeon), summing to 94 s.", "r²SCAN single point with band energies, 2 runs (9 atoms, 81 k-points, bands at 320 k-points): 12 to 21 s each on 16 vCPUs (Intel Xeon).", "BoltzTraP2, band interpolation and Boltzmann transport (9 atoms, 2 bands, 365 irreducible k-points): 6 s on 4 vCPUs (AMD EPYC).", "Together these used 15 vCPU-minutes."]}}